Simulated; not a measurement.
{"reaction": "[Zn(C₃H₂O₄)(H₂O)₄] + C₃H₂O₄²⁻ ⇌ [Zn(C₃H₂O₄)₂(H₂O)]²⁻ + 3 H₂O", "what": "Binding of C₃H₂O₄²⁻, to give Zn(II) with 2 × malonate, at a net charge of −2", "ligand": {"name": "malonate", "as_a_neutral_molecule": "C₃H₄O₄", "SMILES_without_its_movable_protons,_and_with_its_donors_numbered": "[O-:1]C(=[O:2])CC([O-:3])=[O:4]"}, "about": "An equilibrium in water at 25 °C and infinite dilution, of the sort that decides what wet etches, cleans and polishes dissolve and keep in solution. A complex here has one central atom, and is given in its lowest form found, with whatever number of bound waters that has. Ions and ligands are crossed to fill series, so many of these species would really precipitate, polymerise or react further, or form too slowly to be seen, and none of that is considered.", "series": ["Binding of C₃H₂O₄²⁻, to give M(II) with 2 × malonate, at a net charge of −2", "Binding of L, with a charge of −2, to give Zn(II) with 2 × L, at a net charge of −2", "Binding of C₃H₂O₄²⁻, to give Zn(II) with n × malonate, at a net charge of +2 − 2n"], "method": {"solvent": "There are two models of the water, both inside a continuum. The fuller one gives each solute 12 explicit outer waters, beyond any that are bound to its centre. The other has no outer waters. The continuum has no hydrogen bonds, and hydrates small or highly charged ions too weakly, so without outer waters a reaction that neutralises charge is often too favourable by many powers of ten.", "structures": "The learned potential OrbMol-v2, with a cheap continuum and corrections from DFT, searched the number of bound waters, the donors, the protons' places, the shape and the conformation. The lowest forms were then relaxed in B3LYP-D4 by PySCF, in C-PCM water with SMD's radii, with def2-SVP on H to F, def2-TZVP on heavier atoms (less the main groups' f functions), and diffuse functions on N, chalcogens and halogens. They were ranked by their free energy in ωB97M-V, the main method, less 8 kJ/mol for each bound water, which is our estimate of its gain from outer waters. The lowest was given outer waters, as were any close second and any likely form with one or two more bound waters, which may last only among outer ones. The lowest of those was then taken, by that method and the potential's vibrations, or by DFT's own where those were in doubt. It's used in every method. The model with no outer waters uses the form from which that cluster was begun, which needn't be its own lowest. Except under its clusters, a species is described below as it is with no outer waters.", "outer_waters": "The learned potential searched about 250 arrangements of the outer waters on that form, and B3LYP-D4 relaxed the whole of the likeliest cluster in which the solute keeps its protons and ligands. Its vibrations are from one-sided differences of DFT's forces, less the potential's estimate of their anharmonic error. A solute X has the chemical potential of X(H₂O)₁₂, less that of (H₂O)₁₂ at a twelfth of the liquid's concentration. One minimum so stands for the liquid's many arrangements. Bound waters may come off as it relaxes, which leaves more than 12 outer ones, and those further ones are subtracted at water's own chemical potential. The solute's conformation isn't searched again among the waters, so it may keep an inner hydrogen bond that they would really open. A free ligand, or an ion with only water's ligands, usually has the mean of two or three independent searches. Any CCSD(T) value with outer waters is ωB97M-V's, plus what CCSD(T) changes in the reaction without them, in which each proton is for this counted as H₃O⁺ less H₂O. There is none if a species has another form among the waters.", "free_energies": "All methods share the terms for nuclear motion: a rigid rotor with B3LYP-D4's unscaled harmonic vibrations, from differences of its forces, with Grimme's free-rotor entropy for modes under about 100 cm⁻¹. Small imaginary wavenumbers, which waters' nearly free turns often give, count as real. The terms include the spin's multiplicity and the symmetry number, which for a complex and its clusters is that of its donors on the nearest ideal polyhedron, halved if it's chiral and its ligand isn't. A linear complex has the whole molecule's, if that is larger. Other forms, conformers and orbital degeneracy aren't counted. Solutes are at 1 mol/L, and water is the pure liquid.", "energies": "Final energies are single points by PySCF, in the def2-TZVPD basis with density fitting, in SMD's continuum of water at 25 °C, with SMD18's radii for Br and I and at least 2 Å for each metal. Elements past Kr have def2's scalar-relativistic core potentials, and there is no other relativity, no spin–orbit coupling and no counterpoise correction. The second continuum is C-PCM, with 1.2 times the van der Waals radii (1.32 Å for H, and at least 2.4 Å for metals) and no surface tensions. The values in a vacuum are on the same structures. There most ions with two or more negative charges don't bind their last electrons, which only the basis holds in. CCSD(T) is a composite estimate of its basis limit in a vacuum, with ωB97M-V's solvation energy added: Hartree–Fock in quadruple zeta, MP2's correlation extrapolated from triple and quadruple zeta (both by PySCF), and Psi4's DLPNO-CCSD(T) less its local MP2 in triple zeta, with its normal cut-offs, but for a tight one on pairs and looser ones on triples. The bases are jun-cc-pV(n+d)Z for H, B to F and Al to Cl, cc-pwCVnZ for the d block, and aug-cc-pwCVnZ less its highest diffuse shell for the heavier p block, with core potentials from Cu on. The d block's outer cores and the heavier p block's d shells are correlated, and other cores are frozen. On 14 small reactions of ours, the local approximation was 0.014 eV (0.6% of their mean size) from canonical CCSD(T) on average, and at most 0.04 eV (3%), and bound every complex a little too weakly.", "water": "With outer waters, a water molecule's chemical potential is the step from (H₂O)₁₂ to (H₂O)₁₃, by the means of about 16 searches of each. Without them, it's that of one molecule in the continuum, at 55.34 mol/L.", "properties": "Charges, spins and Wiberg's bond orders are of ωB97M-V's orbitals in SMD, in intrinsic atomic orbitals that are built on the free atoms' Hartree–Fock orbitals. The frontier levels are that calculation's too, where the lowest empty one is often a diffuse state, and the dipole is about the centre of mass.", "tests": "Of 464 species that were searched again with twice the starts, 13 came out over 14 kJ/mol lower with outer waters, which is 2.5 powers of ten in a constant, and 13 as much higher. The largest fall was 25 kJ/mol. Of 925 searches of outer waters on ions that had several, 1 ended over 25 kJ/mol above their middle one, or the lower of two. Such a stray is left out, but wouldn't be noticed in a complex with a ligand, which nearly always has only one. In 189 reactions with no outer waters, ωB97M-V/def2-QZVPPD was 2.9 kJ/mol from the main method on average (4.2% of their free energies' mean size). In 189 reactions with no outer waters, ωB97M-V by Psi4 was 0.9 kJ/mol from the main method on average (1.3% of their free energies' mean size).", "runs": "The runs below include those on rival forms, whose warnings needn't apply to the forms that are used."}, "results": [{"model": "with 12 outer waters", "equation": "[Zn(C₃H₂O₄)(H₂O)₄] + C₃H₂O₄²⁻ ⇌ [Zn(C₃H₂O₄)₂(H₂O)]²⁻ + 3 H₂O", "known_error": "Against 553 binding constants that were measured, or follow from measured constants, ωB97M-V's values with 12 outer waters were 2.5 powers of ten off on average (50% of their mean size), with a mean error of +1.8. The other methods' average misses were: PBE0-D3(BJ) 3.3, r²SCAN-D4 2.9, CCSD(T) 2.5 (on 131). Between like-charged cases that differ only in the ion or the ligand, the 2741 changes were off by 67% of their measured mean size, and 92% of the 1754 of a power of ten or more had the right sign. Within one oxidation state, the 2708 changes were off by 67% of their measured mean size, and 92% of the 1736 of a power of ten or more had the right sign. The check of ωB97M-V, whose marks were 2 powers of ten, 50% and 85%, was missed. For the 172 with a ligand that we class, like this one, as binding by two donors, the mean error was +2.3, with a standard deviation of 1.8. For the 9 with this case's charges, the mean error was +1.2, with a standard deviation of 2.5. For the 45 with this ion, the mean error was +2.7, with a standard deviation of 2.1. For the 6 with this ligand, the mean error was +1.2, with a standard deviation of 2.1.", "scatter": "Independent searches of one solute's outer waters scatter by about 6 kJ/mol, which here is a standard deviation of about 1.5 in the value.", "log₁₀ K of binding": {"ωB97M-V": 1.6, "PBE0-D3(BJ)": 3.6, "r²SCAN-D4": 1.4, "CCSD(T)": 2.9}, "agreement": "The 4 methods agree in sign, and span 2.2, or 138% of ωB97M-V's value. They share the structures and the model of the water, whose errors aren't in that spread."}, {"model": "with no outer waters", "equation": "[Zn(C₃H₂O₄)(H₂O)₄] + C₃H₂O₄²⁻ ⇌ [Zn(C₃H₂O₄)₂(H₂O)]²⁻ + 3 H₂O", "known_error": "Against 553 binding constants that were measured, or follow from measured constants, ωB97M-V's values with no outer waters were 9.3 powers of ten off on average (185% of their mean size), with a mean error of +9.3. The other methods' average misses were: PBE0-D3(BJ) 10.0, r²SCAN-D4 10.1, LC-ωPBE-D3(BJ) 10.4, CCSD(T) 9.1 (on 188). Between like-charged cases that differ only in the ion or the ligand, the 2741 changes were off by 121% of their measured mean size, and 93% of the 1754 of a power of ten or more had the right sign. Within one oxidation state, the 2708 changes were off by 120% of their measured mean size, and 93% of the 1736 of a power of ten or more had the right sign. The check of ωB97M-V, whose marks were 2 powers of ten, 50% and 85%, was missed. For the 172 with a ligand that we class, like this one, as binding by two donors, the mean error was +9.8, with a standard deviation of 4.6. For the 9 with this case's charges, the mean error was +9.2, with a standard deviation of 4.6. For the 45 with this ion, the mean error was +8.0, with a standard deviation of 5.3. For the 6 with this ligand, the mean error was +11.8, with a standard deviation of 3.9.", "log₁₀ K of binding": {"ωB97M-V": 10.7, "PBE0-D3(BJ)": 11.4, "r²SCAN-D4": 10.7, "LC-ωPBE-D3(BJ)": 12.2, "CCSD(T)": 12.0}, "agreement": "The 5 methods agree in sign, and span 1.5, or 14% of ωB97M-V's value. They share the structures and the model of the water, whose errors aren't in that spread.", "in_another_continuum": {"ωB97M-V in C-PCM": 15.6}}], "free_energy's_parts_kJ_per_mol": {"ωB97M-V energy in a vacuum": -364.5, "ωB97M-V SMD solvation": 334.2, "B3LYP-D4 nuclear motion, with spin and symmetry": -30.9, "total with no outer waters": -61.2, "ωB97M-V change to the model with outer waters": 52.3, "total with 12 outer waters": -8.9}, "species": [{"species": "[Zn(C₃H₂O₄)(H₂O)₄]", "spin": "singlet", "coordination_number": 6, "shape": "octahedral", "opposite_each_other": ["H₂O and H₂O", "H₂O and carboxyl O of C₃H₂O₄", "H₂O and carboxyl O of C₃H₂O₄"], "bonds_to_the_centre": [{"donor": "carboxyl O of C₃H₂O₄", "B3LYP-D4_lengths_Å": [2.034, 2.04], "ωB97M-V_bond_orders": [0.14, 0.14]}, {"donor": "H₂O", "B3LYP-D4_lengths_Å": [2.155, 2.159, 2.18, 2.19], "ωB97M-V_bond_orders": [0.1, 0.1, 0.1, 0.09]}], "ωB97M-V_charges_e": {"Zn": 1.56, "C₃H₂O₄": -1.8, "H₂O, on average": 0.06}, "most_positive_proton": {"on": "O", "ωB97M-V_charge_e": 0.431, "B3LYP-D4_bond_length_Å": 0.971}, "ωB97M-V_levels_eV": {"highest filled": -9.762, "lowest empty": 0.474}, "ωB97M-V_dipole_D": 21.01, "ωB97M-V_SMD_solvation_energy_kJ_per_mol": -287.4, "CCSD_T1_diagnostic": 0.0139, "B3LYP-D4_zero_point_energy_kJ_per_mol": 397.0, "symmetry_number": 2, "searched": {"relaxations by the learned potential": 660, "constitutions ranked by DFT": 90, "forms that DFT began to relax": 13}, "other_forms": [{"form": "[Zn(C₃H₂O₄)(H₂O)₃]", "spin": "singlet", "shape": "trigonal bipyramidal", "donors": {"carboxyl O of C₃H₂O₄": 2, "H₂O": 3}, "free_energy_above_it_with_no_outer_waters_kJ_per_mol": {"ωB97M-V": 2.9, "PBE0-D3(BJ)": -1.1, "r²SCAN-D4": 4.8, "LC-ωPBE-D3(BJ)": -3.2}}, {"form": "[Zn(C₃H₂O₄)(H₂O)₅]", "spin": "singlet", "shape": "octahedral", "donors": {"carboxyl O of C₃H₂O₄": 1, "H₂O": 5}, "free_energy_above_it_with_no_outer_waters_kJ_per_mol": {"ωB97M-V": 27.1, "PBE0-D3(BJ)": 26.2, "r²SCAN-D4": 21.6, "LC-ωPBE-D3(BJ)": 32.4}}], "its_clusters_with_outer_waters": [{"hydrogen_bonds_given_to_the_outer_waters": 8, "hydrogen_bonds_taken_from_them": 6, "ωB97M-V_charge_on_them_e": 0.15, "B3LYP-D4_bonds_to_the_centre_Å": {"carboxyl O of C₃H₂O₄": [2.064, 2.082], "H₂O": [2.133, 2.136, 2.156, 2.18]}, "ωB97M-V_chemical_potential_less_that_with_no_outer_waters_kJ_per_mol": -25.2}]}, {"species": "C₃H₂O₄²⁻", "spin": "singlet", "ωB97M-V_most_negative_donor's_charge_e": -0.79, "ωB97M-V_levels_eV": {"highest filled": -9.178, "lowest empty": 1.145}, "ωB97M-V_dipole_D": 4.65, "ωB97M-V_SMD_solvation_energy_kJ_per_mol": -908.0, "CCSD_T1_diagnostic": 0.0183, "B3LYP-D4_zero_point_energy_kJ_per_mol": 134.9, "symmetry_number": 1, "searched": {"relaxations by the learned potential": 176, "constitutions ranked by DFT": 1, "forms that DFT began to relax": 2}, "its_clusters_with_outer_waters": [{"hydrogen_bonds_given_to_the_outer_waters": 0, "hydrogen_bonds_taken_from_them": 9, "ωB97M-V_charge_on_them_e": -0.65, "ωB97M-V_chemical_potential_less_that_with_no_outer_waters_kJ_per_mol": -29.5}, {"hydrogen_bonds_given_to_the_outer_waters": 0, "hydrogen_bonds_taken_from_them": 9, "ωB97M-V_charge_on_them_e": -0.65, "ωB97M-V_chemical_potential_less_that_with_no_outer_waters_kJ_per_mol": -34.2}, {"hydrogen_bonds_given_to_the_outer_waters": 0, "hydrogen_bonds_taken_from_them": 9, "ωB97M-V_charge_on_them_e": -0.63, "ωB97M-V_chemical_potential_less_that_with_no_outer_waters_kJ_per_mol": -34.3}]}, {"species": "[Zn(C₃H₂O₄)₂(H₂O)]²⁻", "spin": "singlet", "coordination_number": 5, "shape": "trigonal bipyramidal", "opposite_each_other": ["carboxyl O of C₃H₂O₄ and carboxyl O of C₃H₂O₄"], "bonds_to_the_centre": [{"donor": "carboxyl O of C₃H₂O₄", "B3LYP-D4_lengths_Å": [2.019, 2.021, 2.06, 2.06], "ωB97M-V_bond_orders": [0.15, 0.15, 0.13, 0.13]}, {"donor": "H₂O", "B3LYP-D4_lengths_Å": [2.115], "ωB97M-V_bond_orders": [0.1]}], "ωB97M-V_charges_e": {"Zn": 1.56, "C₃H₂O₄, on average": -1.81, "H₂O": 0.06}, "most_positive_proton": {"on": "O", "ωB97M-V_charge_e": 0.434, "B3LYP-D4_bond_length_Å": 0.971}, "ωB97M-V_levels_eV": {"highest filled": -9.618, "lowest empty": 0.723}, "ωB97M-V_dipole_D": 6.63, "ωB97M-V_SMD_solvation_energy_kJ_per_mol": -768.8, "CCSD_T1_diagnostic": 0.0162, "B3LYP-D4_zero_point_energy_kJ_per_mol": 347.4, "symmetry_number": 1.0, "searched": {"relaxations by the learned potential": 308, "constitutions ranked by DFT": 32, "forms that DFT began to relax": 9}, "other_forms": [{"form": "[Zn(C₃H₂O₄)₂]²⁻", "spin": "singlet", "shape": "tetrahedral", "donors": {"carboxyl O of C₃H₂O₄": 4}, "free_energy_above_it_with_no_outer_waters_kJ_per_mol": {"ωB97M-V": -1.1, "PBE0-D3(BJ)": -6.7, "r²SCAN-D4": 0.3, "LC-ωPBE-D3(BJ)": -8.9}}, {"form": "[Zn(C₃H₂O₄)₂(H₂O)₂]²⁻", "spin": "singlet", "shape": "trigonal bipyramidal", "donors": {"carboxyl O of C₃H₂O₄": 3, "H₂O": 2}, "free_energy_above_it_with_no_outer_waters_kJ_per_mol": {"ωB97M-V": 19.4, "PBE0-D3(BJ)": 15.0, "r²SCAN-D4": 12.3, "LC-ωPBE-D3(BJ)": 22.4}}], "B3LYP-D4_harmonic_wavenumbers_cm⁻¹": "25 30 31 45 83 87 90 91 93 133 153 158 167 198 213 270 306 319 326 376 412 414 454 455 539 582 583 657 658 712 715 829 830 949 952 962 963 979 980 1156 1157 1282 1285 1340 1350 1416 1418 1427 1440 1567 1592 1596 1609 1623 3051 3052 3159 3159 3751 3830", "B3LYP-D4_atoms_Å": "Zn 0.000 0.000 0.000; O 1.038 -0.178 1.771; C 0.647 -0.931 2.729; O 1.279 -1.068 3.795; C -0.680 -1.679 2.557; C -0.787 -2.514 1.279; O -0.619 -1.916 0.155; O -1.054 -3.727 1.369; H -0.861 -2.314 3.430; H -1.475 -0.914 2.511; O -1.159 1.519 0.658; C -2.288 1.827 0.131; O -2.948 2.825 0.474; C -2.849 0.898 -0.949; C -1.919 0.667 -2.146; O -0.731 0.252 -1.909; O -2.358 0.871 -3.295; H -3.814 1.280 -1.300; H -3.013 -0.086 -0.476; O 1.892 0.376 -0.867; H 2.557 0.729 -0.254; H 1.884 0.979 -1.628", "forms_compared_with_outer_waters": {"about": "Each is from its own search, and as DFT left it. Their free energies are by ωB97M-V and the learned potential's vibrations, and are unsure by about 10 kJ/mol. ", "forms": [{"form": "[Zn(C₃H₂O₄)₂(H₂O)]²⁻", "spin": "singlet", "shape": "trigonal bipyramidal", "donors": {"carboxyl O of C₃H₂O₄": 4, "H₂O": 1}, "free_energy_kJ_per_mol": 0}, {"form": "[Zn(C₃H₂O₄)₂(H₂O)₂]²⁻", "spin": "singlet", "shape": "trigonal bipyramidal", "donors": {"carboxyl O of C₃H₂O₄": 3, "H₂O": 2}, "free_energy_kJ_per_mol": 20}]}, "its_clusters_with_outer_waters": [{"hydrogen_bonds_given_to_the_outer_waters": 2, "hydrogen_bonds_taken_from_them": 9, "ωB97M-V_charge_on_them_e": -0.44, "B3LYP-D4_bonds_to_the_centre_Å": {"carboxyl O of C₃H₂O₄": [2.035, 2.04, 2.058, 2.068], "H₂O": [2.044]}, "ωB97M-V_chemical_potential_less_that_with_no_outer_waters_kJ_per_mol": -32.7}], "the_first_cluster's_B3LYP-D4_atoms_Å": "Zn 0.000 0.000 0.000; O 1.280 -0.133 1.618; C 0.922 -0.589 2.739; O 1.637 -0.456 3.775; C -0.423 -1.289 2.871; C -0.780 -2.249 1.735; O -0.679 -1.845 0.528; O -1.188 -3.392 2.037; H -0.483 -1.810 3.832; H -1.188 -0.491 2.871; O -1.201 1.427 0.826; C -2.454 1.527 0.589; O -3.205 2.316 1.202; C -3.078 0.604 -0.457; C -2.301 0.488 -1.765; O -1.111 0.050 -1.732; O -2.872 0.818 -2.837; H -4.107 0.923 -0.651; H -3.104 -0.401 -0.003; O 1.607 0.707 -1.047; H 2.243 1.227 -0.489; H 1.380 1.275 -1.832; O 2.712 2.050 3.158; H 3.254 2.447 3.856; H 2.478 1.145 3.471; O 0.306 -0.152 6.132; H 0.836 -0.333 5.316; H 0.950 0.161 6.785; O -1.208 1.978 5.119; H -0.681 1.234 5.490; H -0.707 2.283 4.325; O -1.047 1.426 -4.760; H -0.800 0.614 -5.228; H -1.732 1.140 -4.100; O -1.968 -4.972 -0.061; H -1.685 -4.401 0.698; H -2.299 -5.784 0.351; O 3.325 2.177 0.461; H 4.247 1.909 0.336; H 3.165 2.108 1.432; O 0.986 2.300 -3.135; H 1.741 2.508 -3.705; H 0.281 1.968 -3.747; O -3.572 1.244 3.876; H -3.472 1.641 2.991; H -2.734 1.476 4.343; O 0.057 2.870 2.834; H 1.008 2.635 2.898; H -0.328 2.325 2.110; O -5.338 2.007 -2.950; H -4.453 1.569 -2.899; H -5.503 2.117 -3.897; O 4.339 -1.155 3.417; H 4.670 -0.540 2.746; H 3.399 -0.900 3.534; O -2.191 4.556 2.527; H -1.300 4.229 2.756; H -2.581 3.782 2.061"}], "run_times": ["a search by a learned potential (OrbMol-v2, with a cheap continuum), with single points by B3LYP-D4 in C-PCM water in PySCF, 3 runs (3 to 25 atoms): 18 to 651 s each on 8 vCPUs (AMD EPYC).", "relaxation of the likeliest forms by B3LYP-D4 in C-PCM water, in PySCF, 2 runs (22 to 25 atoms): 1,001 to 1,491 s each on 8 vCPUs (AMD EPYC, Intel Xeon).", "a search by a learned potential (OrbMol-v2, with a cheap continuum), with single points and forces by B3LYP-D4 in C-PCM water in PySCF, 3 runs (22 to 31 atoms): 452 to 835 s each on 16 vCPUs (AMD EPYC, Intel Xeon).", "relaxation of the likeliest forms by B3LYP-D4 in C-PCM water, in PySCF, 2 runs (3 to 9 atoms): 17 to 71 s each on 4 vCPUs (AMD EPYC).", "vibrations by B3LYP-D4 in C-PCM water, in PySCF, 2 runs (3 to 9 atoms): 5 to 139 s each on 4 vCPUs (AMD EPYC).", "def2-TZVPD single points in PySCF, in four functionals in SMD water, and in ωB97M-V also in C-PCM and a vacuum, 8 runs (3 to 22 atoms): 11 to 1,081 s each on 4 vCPUs (AMD EPYC).", "def2-TZVPD single points in PySCF, in four functionals in SMD water, and in ωB97M-V also in C-PCM and a vacuum, 5 runs (19 to 31 atoms): 421 to 1,308 s each on 8 vCPUs (AMD EPYC).", "vibrations by B3LYP-D4 in C-PCM water, in PySCF, 6 runs (19 to 25 atoms): 401 to 1,306 s each on 16 vCPUs (AMD EPYC, Intel Xeon).", "a search of outer waters by a learned potential (OrbMol-v2, with a cheap continuum), 6 runs (45 to 61 atoms): 874 to 1,640 s each on 32 vCPUs (AMD EPYC, Intel Xeon).", "relaxation with outer waters by B3LYP-D4 in C-PCM water, in PySCF, 4 runs (45 to 58 atoms): 764 to 1,174 s each on 16 vCPUs (AMD EPYC, Intel Xeon).", "vibrations with outer waters by B3LYP-D4 in C-PCM water, in PySCF, 9 runs (45 to 58 atoms): 1,426 to 3,175 s each on 32 vCPUs (AMD EPYC).", "def2-TZVPD single points in PySCF, in three functionals in SMD water, 3 runs (58 to 61 atoms): 886 to 1,225 s each on 32 vCPUs (AMD EPYC).", "def2-TZVPD single points in PySCF, in three functionals in SMD water, 3 runs (45 atoms): 601 to 664 s each on 16 vCPUs (AMD EPYC).", "relaxation of the likeliest forms by B3LYP-D4 in C-PCM water, in PySCF (31 atoms): 654 s on 16 vCPUs (AMD EPYC).", "a search for forms with more bound waters by a learned potential (OrbMol-v2, with a cheap continuum), with single points by B3LYP-D4 in C-PCM water in PySCF (28 atoms): 114 s on 8 vCPUs (AMD EPYC).", "relaxation with outer waters by B3LYP-D4 in C-PCM water, in PySCF, 2 runs (58 to 61 atoms): 814 to 1,369 s each on 32 vCPUs (AMD EPYC)."]}